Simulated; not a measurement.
{"formula": "La5CoGa2", "space_group": "Pbam", "property": "orbital make-up of the electronic states", "method": {"name": "r²SCAN, with Löwdin's projections of the states", "program": "our DFT code", "known_error": "In our tests on 61 crystals, our DFT code and VASP agreed within 0.05 eV on a centre and 1 point on a share nine times in ten, but another choice of orbitals often changes a share by 10 to 60% of itself, and typically moves a centre by 0.1 eV, or by 0.3 for an early metal's d and 0.7 for a metal's p."}, "notes": ["Our DFT code projects the states on free atoms' orbitals, made orthogonal by Löwdin's method, and our own script averages over energy, so counts and shares are approximate.", "A shell's centre is the mean energy of the middle 80% of its filled states, over all its element's atoms, and its marks are the means around their 10% and 90% points. Its count includes its share of the bonds, so a formally empty shell has one too.", "Energies are from the Fermi level, and states are counted down to −12 eV, or −17 for La 5d, Ga 4s and Ga 4p. A shell may have gaps between its marks, so its centre is a mean and needn't be a level. Weight in a distant band can pull a mark far out, and the centre too.", "Densities of states are of both spins, and are converged to about 5%, except beside narrow peaks and in dips. Those at the Fermi level are averaged over about 0.1 eV, so beside a steep edge they take in its tail.", "The rest of the states lies in shells that aren't named, such as most elements' outer s, or in no orbital, as between the atoms. Most metals' empty p shells aren't projected on, so their neighbours' counts and shares take in part of that weight.", "The d shell of La is wide enough to take in part of the neighbours' states, so its weight in the filled states and at the Fermi level can be too high.", "The f shell of La is empty in the free atom, so its count is mixed in from other states, and its weight in the filled states and at the Fermi level depends much on the projection.", "The remaining notes are on the crystal's structure and ground state.", "r²SCAN puts the magnetic metals Cr, Fe and Co too low in energy beside many of their compounds, so one that has been made can seem unstable, most of all where that element is among its competing phases."], "structure": {"cell": {"a": 8.171, "b": 11.788, "c": 4.807}, "sites": [["La", "2a", 0, 0, 0], ["La", "4g", 0.1322, 0.3055, 0], ["La", "4h", 0.1853, 0.5761, 0.5], ["Co", "2c", 0, 0.5, 0], ["Ga", "4h", 0.078, 0.8366, 0.5]], "relaxed_in": "r²SCAN", "starting_structure": "a calculated one from the Alexandria database"}, "values": {"filled_shells": {"La 5d": {"electrons_per_atom": 2.2, "centre_eV": -1.37, "lower_mark_eV": -4.0, "upper_mark_eV": -0.2}, "La 4f": {"electrons_per_atom": 0.2, "centre_eV": -1.1, "lower_mark_eV": -2.6, "upper_mark_eV": -0.2}, "Co 3d": {"electrons_per_atom": 7.9, "centre_eV": -1.76, "lower_mark_eV": -2.1, "upper_mark_eV": -1.1}, "Ga 4s": {"electrons_per_atom": 1.2, "centre_eV": -5.67, "lower_mark_eV": -6.1, "upper_mark_eV": -4.8}, "Ga 4p": {"electrons_per_atom": 2.1, "centre_eV": -1.07, "lower_mark_eV": -2.1, "upper_mark_eV": -0.2}}, "states_at_the_fermi_level_per_eV_per_atom": 0.81, "mean_states_per_eV_per_atom_in_ranges_from_the_fermi_level": {"−1.5 to 0 eV": 1.09, "−0.3 to 0 eV": 1.03, "0 to 0.3 eV": 0.83, "0 to 1.5 eV": 1.1}, "shares_at_the_fermi_level_percent": {"La 5d": 59, "Ga 4p": 21, "La 4f": 7, "Co 3d": 4, "the rest": 9}, "states_at_the_fermi_level_per_eV_per_atom_of_its_element": {"La 5d": 0.76, "La 4f": 0.085, "Co 3d": 0.29, "Ga 4s": 0.015, "Ga 4p": 0.67}}, "ground_state": {"method": "r²SCAN", "program": "our DFT code", "energy_above_hull_meV_per_atom": 25, "magnetic_order": "none"}, "notes_on_the_results": {"notes": ["Within 1.5 eV of the Fermi level the density of states, per eV and atom and averaged over about 0.1 eV, is highest (1.54) at −1.35 eV. Within 1.5 eV of the Fermi level it is lowest (0.81) at the Fermi level."]}, "run_times": {"this_property": ["Our DFT code, r²SCAN single point with density of states (16 atoms, 120 k-points, 672-point k-mesh for the density of states): 86 s on 16 vCPUs (AMD EPYC)."]}}